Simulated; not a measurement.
{"formula": "Tb5DyN6", "space_group": "C2/m", "property": "band gap", "method": {"name": "HSE06, without phonons or spin–orbit coupling", "program": "our DFT code", "known_error": "In our tests on six semiconductors with 4f electrons in the core, HSE06's gap was narrower than the measured one, mostly an edge of absorption, by 0.35 eV on average and by up to 0.6."}, "notes": ["Real 4f levels can lie within the gap, and absorb light below it.", "Coordinates of k are in the reciprocal axes of the conventional cell.", "The remaining notes are on the crystal's structure and ground state.", "Tb and Dy are calculated as trivalent, with their 4f electrons held in the core, so those moments and levels are left out. Their PAW files are pslibrary's, regenerated with an added f projector that was set by agreement with VASP."], "structure": {"cell": {"a": 6.025, "b": 10.436, "c": 6.025, "beta": 109.47}, "sites": [["Tb", "2a", 0, 0, 0], ["Tb", "4g", 0, 0.3335, 0], ["Tb", "4h", 0, 0.1667, 0.5], ["Dy", "2d", 0, 0.5, 0.5], ["N", "4i", 0.2509, 0, 0.7494], ["N", "8j", 0.2493, 0.3339, 0.7495]], "relaxed_in": "r²SCAN", "starting_structure": "a calculated one from the Alexandria database"}, "values": {"band_gap_eV": 0.8, "gap_type": "indirect", "valence_top_at": "Γ", "conduction_bottom_at": "zone-boundary point k = (0.5, 0.5, −0.5)", "least_direct_gap_eV": 1.18, "least_direct_gap_at": "zone-boundary point k = (0.5, 0.5, −0.5)"}, "ground_state": {"method": "r²SCAN", "program": "our DFT code", "energy_above_hull_meV_per_atom": 1, "band_gap_eV": 0.32, "magnetic_order_without_4f_moments": "none"}, "run_times": {"this_property": ["Our DFT code, HSE06 single point with band energies (12 atoms, 84 k-points, bands at 4 k-points): 4.4 min on 16 vCPUs (Intel Xeon)."]}}